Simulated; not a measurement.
{"material": "amorphous SiO₂/largely crystalline HfO₂ with an oxide layer of 75% Ge and 25% Gd", "family": "dipole layers between amorphous silica and largely crystalline hafnia", "design": {"dopant": "Gd", "codopant": "Ge", "share": 75}, "added_cations_1e14_per_cm2": {"Gd": 1.81, "Ge": 5.44}, "method": "Learned potentials made this structure. NEP89 quenched the two films, and PET-MAD relaxed them, and then, with every mass set to 25 u, melted the middle of the stack at 5000 K, held it at 3200 K for 4.5 ps, cooled it to 1400 K in 9 ps and then to 100 K, and relaxed it. r²SCAN in VASP at 420 eV (PAW, Γ point, dipole correction) then relaxed it for up to 12 steps, towards 0.12 eV/Å. Atoms tagged 0 stayed where the potentials put them, and those tagged 2 moved as one body. A threshold shift is the vacuum step of a blank, which is the same stack with a layer of HfO₂, less this stack's. The learned potential is poor for open 4f shells, so it melted Y in place of Gd, and only the DFT relaxation tells the two apart. There Gd is trivalent, with its 4f electrons held in the core, so their levels are left out of the gap. Our DFT code has no PAW file of Eu, Gd or Yb with 4f in the core, so VASP calculated these cells. The undoped ones are our DFT code's.", "check_against_measurements": "This method missed its check: for six elements, differences between mean shifts were 0.32 V off, where 0.25 was allowed and predicting no change gives 0.44. That supports a large change's direction, and not its size. The other quantities are unchecked. Measured with Gd alone, in other stacks: about −0.35 V from a cap of unknown dose, though +0.11 V without the gate's silicon overlayer (Caraveo-Frescas et al., Applied Physics Letters, 2012). No measured shift was compared for Ge.", "limits": "There is no silicon channel, gate metal or fixed charge, and the layer was put at the interface by hand. The potentials have no explicit long-range electrostatics. PET-MAD's energies favour large dipoles more than r²SCAN's do, so it probably exaggerates differences between layers. The slab's free faces can set its gap. The melt's height is fixed by an assumed volume for each oxide, which the added thickness mostly repeats.", "note": "This is one small glass. Its step scatters from glass to glass by 0.6 to 1.2 V, depending on the layer, so only the mean of many is a prediction. A state's shares are of its weight inside VASP's PAW spheres, and another division would give other shares.", "zero_of_the_shifts": "The blank only adds HfO₂ to HfO₂, which should shift nothing, yet its vacuum step lies 0.26 ± 0.05 V from that of the stack with no layer, for an unknown cause. So the zero of these shifts is unsure by about that much, and those from the blank were mostly more negative than the measured ones. This layer's mean shift is negative from the blank and positive from the stack with no layer, so the calculation doesn't show which way it moves a threshold.", "threshold_shift_of_all_cells_V": {"mean": -0.176, "standard_error": 0.08, "cells": 125, "mean_from_the_stack_with_no_layer": 0.092}, "r2SCAN": {"vacuum_step_hafnia_less_silica_eV": -1.963, "slab_gap_eV": 4.068, "highest_filled_state_shares": {"O": 0.93, "Si": 0.01, "Hf": 0.02, "Ge": 0.02, "Gd": 0.02}, "lowest_empty_state_shares": {"O": 0.44, "Si": 0.02, "Hf": 0.17, "Ge": 0.32, "Gd": 0.04}, "threshold_shift_V": 0.393, "largest_force_left_eV_per_angstrom": 0.12, "dopants": {"Gd": {"effective_coordination_number": 5.36, "oxygen_bond_angstrom": 2.312, "share_of_its_oxygens_on_Si": 0.27, "share_of_its_oxygens_on_Hf": 0.73}, "Ge": {"effective_coordination_number": 4.2, "oxygen_bond_angstrom": 1.783, "share_of_its_oxygens_on_Si": 0.55, "share_of_its_oxygens_on_Hf": 0.32}}, "Si_O_Si_bridges": 41, "oxygens_on_one_Si": 14, "O_O_bonds": 0}, "structure_from_the_learned_potentials": {"cell_angstrom": [10.5, 10.5, 29.0], "elements": "O Si Si O O Si Si O O Si O O O O O O Si Si O O O O O Si O O O O O Si O O Si Si Si O O O O O Si O Si O O Si O Si O O O O O O Si Si Si O Si O Si O O O O O Si Si Si O O O O O O O Hf O O Hf Hf O Hf O Hf O O Hf O O O Hf O O Hf O Hf O O Hf O O O O Hf O O O Hf Hf O O O Hf O Hf O Hf O O O Hf O Hf O Hf O O O Hf O O Hf O O Hf O Hf O O O Hf O O O Ge O O O O O Gd O Ge Gd O O Ge O O O O O Ge Ge O Ge", "tags": "01110110100100100000110011110000010110001101001101000110001101001101100012212112121121211212222111121122221221122221211121122112121112212211212211111111111111111111111", "positions_angstrom": [[3.617, 1.126, 7.278], [9.656, 3.138, 11.194], [6.016, 4.382, 15.717], [8.48, 3.324, 12.328], [2.63, 7.328, 5.451], [7.374, 7.086, 11.643], [3.286, 1.114, 11.005], [6.095, 4.151, 5.688], [7.122, 8.61, 12.23], [1.507, 3.139, 6.074], [9.418, 0.23, 5.905], [1.848, 8.303, 9.813], [2.141, 4.634, 5.835], [0.182, 6.115, 5.897], [6.244, 2.889, 10.032], [10.441, 2.784, 5.742], [6.279, 2.517, 5.878], [1.749, 6.162, 6.227], [7.219, 9.412, 6.756], [8.988, 1.961, 7.828], [2.728, 10.186, 11.503], [4.483, 4.869, 15.68], [2.459, 2.173, 5.177], [8.832, 9.543, 6.858], [0.743, 2.634, 14.949], [7.344, 0.546, 9.548], [0.519, 6.424, 10.853], [4.575, 8.541, 10.897], [9.32, 8.074, 6.461], [2.61, 7.685, 8.547], [4.846, 8.746, 6.218], [6.202, 2.205, 7.477], [6.778, 5.261, 6.679], [0.083, 10.006, 13.144], [9.443, 6.507, 6.833], [9.516, 1.75, 10.302], [6.716, 1.089, 12.021], [1.699, 2.822, 7.669], [9.465, 6.393, 8.464], [7.808, 2.2, 5.426], [1.232, 7.818, 11.24], [6.082, 6.559, 10.768], [3.26, 8.761, 5.994], [9.486, 4.444, 10.223], [5.09, 1.649, 5.162], [9.194, 1.832, 6.203], [2.532, 1.662, 9.691], [3.55, 8.922, 12.058], [9.324, 9.931, 8.356], [8.596, 7.093, 10.626], [3.969, 6.852, 8.86], [2.619, 8.9, 7.472], [6.53, 4.688, 8.178], [2.508, 7.69, 12.26], [6.289, 1.331, 10.493], [3.077, 2.262, 8.305], [6.088, 8.315, 7.124], [6.265, 6.781, 6.634], [9.665, 6.04, 10.022], [0.566, 3.172, 11.966], [3.602, 1.123, 5.647], [4.774, 0.818, 10.4], [8.343, 5.433, 6.334], [1.749, 6.509, 7.835], [9.198, 0.251, 12.688], [0.274, 8.917, 11.941], [5.746, 3.326, 8.555], [8.859, 0.903, 9.049], [5.148, 7.497, 9.83], [5.972, 8.356, 8.757], [3.092, 10.142, 5.144], [4.138, 3.494, 8.405], [3.097, 2.534, 16.383], [0.267, 7.808, 21.832], [0.315, 9.56, 23.787], [9.504, 9.509, 19.367], [1.681, 9.558, 22.312], [6.553, 9.562, 20.27], [6.668, 5.71, 16.527], [6.93, 2.551, 22.331], [0.121, 7.912, 19.724], [5.519, 0.806, 21.842], [7.649, 2.528, 18.204], [4.093, 2.54, 20.053], [9.522, 4.302, 23.423], [9.372, 6.306, 19.481], [8.374, 9.555, 23.852], [10.415, 4.23, 19.615], [6.647, 7.671, 18.037], [8.041, 4.301, 22.044], [7.765, 6.109, 12.844], [6.93, 6.052, 22.33], [3.117, 9.556, 23.847], [8.376, 6.055, 23.852], [1.681, 2.557, 22.31], [3.872, 0.899, 18.264], [5.422, 7.889, 19.756], [4.078, 7.32, 17.439], [6.264, 2.944, 16.453], [6.933, 9.553, 22.326], [1.449, 9.61, 20.194], [6.511, 4.143, 14.2], [5.56, 2.551, 23.803], [5.514, 4.301, 21.844], [1.68, 6.058, 22.312], [2.796, 7.808, 22.028], [9.302, 2.385, 19.566], [8.044, 7.803, 22.039], [9.52, 7.804, 23.422], [4.977, 4.366, 19.86], [6.687, 6.144, 20.23], [5.516, 7.797, 21.844], [8.375, 2.551, 23.856], [9.522, 0.805, 23.421], [5.561, 6.05, 23.803], [2.6, 9.642, 18.203], [0.264, 4.306, 21.831], [5.391, 0.759, 19.756], [1.452, 7.891, 18.18], [5.839, 7.299, 14.774], [0.317, 2.557, 23.788], [2.625, 2.516, 18.555], [6.714, 2.326, 20.19], [4.263, 4.305, 23.425], [5.559, 9.554, 23.793], [2.622, 6.098, 18.193], [6.508, 4.235, 18.62], [2.798, 0.806, 22.026], [6.47, 0.904, 18.026], [4.263, 7.804, 23.425], [1.364, 5.864, 19.939], [4.285, 9.383, 13.424], [10.455, 0.708, 19.763], [2.794, 4.31, 22.028], [0.316, 6.055, 23.789], [7.648, 5.889, 18.466], [0.269, 0.811, 21.83], [4.264, 0.804, 23.423], [2.728, 10.092, 16.304], [1.331, 2.581, 20.201], [8.047, 0.804, 22.036], [10.13, 3.659, 16.251], [3.118, 2.556, 23.839], [3.118, 6.058, 23.844], [5.364, 9.293, 16.199], [5.614, 8.995, 14.458], [3.14, 2.131, 12.228], [9.163, 2.038, 16.774], [1.169, 0.743, 13.401], [1.204, 0.764, 18.144], [1.918, 5.331, 16.372], [4.938, 1.032, 16.387], [3.543, 4.301, 18.363], [7.567, 10.262, 12.722], [0.866, 0.532, 15.745], [2.595, 3.942, 13.85], [9.154, 4.661, 14.863], [5.611, 7.391, 16.56], [10.466, 9.442, 14.636], [4.115, 9.346, 19.519], [6.836, 10.246, 14.321], [4.11, 6.25, 19.81], [8.954, 4.395, 17.925], [1.657, 2.557, 13.192], [2.909, 4.122, 15.542], [0.911, 3.696, 17.992], [8.056, 4.532, 13.517]]}, "structure_after_r2SCAN": {"cell_angstrom": [10.5, 10.5, 29.0], "elements": "O Si Si O O Si Si O O Si O O O O O O Si Si O O O O O Si O O O O O Si O O Si Si Si O O O O O Si O Si O O Si O Si O O O O O O Si Si Si O Si O Si O O O O O Si Si Si O O O O O O O Hf O O Hf Hf O Hf O Hf O O Hf O O O Hf O O Hf O Hf O O Hf O O O O Hf O O O Hf Hf O O O Hf O Hf O Hf O O O Hf O Hf O Hf O O O Hf O O Hf O O Hf O Hf O O O Hf O O O Ge O O O O O Gd O Ge Gd O O Ge O O O O O Ge Ge O Ge", "tags": "01110110100100100000110011110000010110001101001101000110001101001101100012212112121121211212222111121122221221122221211121122112121112212211212211111111111111111111111", "positions_angstrom": [[3.617, 1.126, 7.278], [9.623, 3.016, 11.161], [5.881, 3.817, 15.672], [8.392, 3.104, 12.24], [2.63, 7.328, 5.451], [7.316, 6.829, 11.674], [3.265, 0.964, 10.953], [6.095, 4.151, 5.688], [7.001, 8.307, 12.4], [1.507, 3.139, 6.074], [9.418, 0.23, 5.905], [1.823, 8.267, 9.804], [2.141, 4.634, 5.835], [0.182, 6.115, 5.897], [6.202, 2.828, 10.041], [10.441, 2.784, 5.742], [6.279, 2.517, 5.878], [1.749, 6.162, 6.227], [7.219, 9.412, 6.756], [8.988, 1.961, 7.828], [2.757, 10.029, 11.492], [4.338, 4.245, 15.758], [2.459, 2.173, 5.177], [8.832, 9.543, 6.858], [0.656, 2.3, 14.949], [7.345, 0.532, 9.558], [0.544, 6.28, 10.759], [4.623, 8.416, 10.95], [9.32, 8.074, 6.461], [2.61, 7.685, 8.547], [4.846, 8.746, 6.218], [6.202, 2.205, 7.477], [6.778, 5.261, 6.679], [-0.072, 9.776, 13.065], [9.443, 6.507, 6.833], [9.566, 1.636, 10.282], [6.554, 0.87, 12.039], [1.699, 2.822, 7.669], [9.465, 6.393, 8.464], [7.808, 2.2, 5.426], [1.212, 7.678, 11.185], [6.08, 6.414, 10.68], [3.26, 8.761, 5.994], [9.464, 4.328, 10.194], [5.09, 1.649, 5.162], [9.194, 1.832, 6.203], [2.524, 1.605, 9.672], [3.534, 8.749, 12.067], [9.324, 9.931, 8.356], [8.6, 6.913, 10.736], [3.969, 6.852, 8.86], [2.619, 8.9, 7.472], [6.53, 4.688, 8.178], [2.474, 7.529, 12.209], [6.244, 1.256, 10.491], [3.077, 2.262, 8.305], [6.088, 8.315, 7.124], [6.265, 6.781, 6.634], [9.651, 5.924, 9.998], [0.501, 3.048, 11.985], [3.602, 1.123, 5.647], [4.744, 0.722, 10.313], [8.343, 5.433, 6.334], [1.749, 6.509, 7.835], [9.031, 0.004, 12.617], [0.203, 8.732, 11.861], [5.746, 3.326, 8.555], [8.85, 0.876, 9.031], [5.172, 7.441, 9.81], [5.972, 8.356, 8.757], [3.092, 10.142, 5.144], [4.138, 3.494, 8.405], [2.899, 1.929, 16.354], [0.05, 7.13, 21.772], [0.098, 8.881, 23.727], [9.349, 8.857, 19.316], [1.464, 8.879, 22.252], [6.36, 8.905, 20.221], [6.535, 5.14, 16.483], [6.713, 1.872, 22.271], [-0.044, 7.264, 19.676], [5.302, 0.127, 21.782], [7.512, 1.91, 18.114], [3.928, 1.87, 20.006], [9.305, 3.624, 23.363], [9.206, 5.689, 19.41], [8.157, 8.877, 23.792], [10.243, 3.561, 19.571], [6.503, 7.054, 18.025], [7.824, 3.622, 21.984], [7.615, 5.791, 12.849], [6.713, 5.374, 22.27], [2.9, 8.877, 23.787], [8.159, 5.377, 23.792], [1.464, 1.878, 22.25], [3.717, 0.256, 18.208], [5.24, 7.24, 19.702], [3.958, 6.706, 17.421], [6.202, 2.358, 16.336], [6.716, 8.874, 22.266], [1.263, 8.956, 20.158], [6.343, 3.714, 14.123], [5.343, 1.873, 23.743], [5.298, 3.622, 21.784], [1.463, 5.379, 22.252], [2.579, 7.13, 21.968], [9.135, 1.71, 19.482], [7.828, 7.124, 21.979], [9.303, 7.126, 23.362], [4.827, 3.681, 19.798], [6.508, 5.476, 20.18], [5.299, 7.118, 21.784], [8.158, 1.872, 23.796], [9.305, 0.126, 23.361], [5.344, 5.371, 23.743], [2.44, 9.017, 18.129], [0.048, 3.628, 21.771], [5.233, 0.11, 19.685], [1.325, 7.249, 18.174], [5.746, 6.772, 14.704], [0.1, 1.879, 23.728], [2.462, 1.866, 18.531], [6.523, 1.698, 20.139], [4.046, 3.627, 23.365], [5.343, 8.875, 23.734], [2.501, 5.499, 18.228], [6.345, 3.59, 18.54], [2.582, 0.127, 21.966], [6.311, 0.315, 17.961], [4.046, 7.126, 23.365], [1.189, 5.215, 19.926], [4.251, 9.074, 13.486], [10.29, 0.042, 19.722], [2.578, 3.631, 21.968], [0.099, 5.377, 23.729], [7.47, 5.265, 18.435], [0.052, 0.132, 21.77], [4.048, 0.126, 23.363], [2.564, 9.501, 16.257], [1.152, 1.91, 20.161], [7.83, 0.125, 21.976], [9.96, 3.192, 16.233], [2.901, 1.878, 23.779], [2.901, 5.38, 23.784], [5.288, 8.697, 16.163], [5.625, 8.488, 14.396], [3.073, 1.91, 12.229], [9.07, 1.502, 16.675], [1.026, 0.487, 13.318], [1.053, 0.126, 18.128], [1.739, 4.759, 16.459], [4.793, 0.434, 16.273], [3.352, 3.654, 18.367], [7.396, 10.042, 12.762], [0.735, 0.153, 15.735], [2.477, 3.628, 13.883], [8.954, 4.22, 14.881], [5.484, 6.836, 16.51], [10.282, 9.157, 14.531], [3.946, 8.694, 19.449], [6.682, 9.933, 14.378], [3.962, 5.584, 19.786], [8.784, 3.774, 17.919], [1.557, 2.284, 13.149], [2.723, 3.574, 15.59], [0.734, 3.033, 17.97], [7.892, 4.2, 13.502]]}, "run_times": ["melt and quench of 2 cells with the learned potential PET-MAD, 64 runs (167 atoms): 2,115 to 6,260 s each on 4 vCPUs (AMD EPYC, Intel Xeon).", "r²SCAN relaxation in VASP, 127 runs (167 atoms): 898 to 16,058 s each on 16 vCPUs (AMD EPYC, Intel Xeon).", "HSE06 single point in VASP, 4 runs (167 atoms): 1,691 to 2,529 s each on 16 vCPUs (AMD EPYC).", "r²SCAN relaxation in VASP, with no result as it passed its time limit: 24,004 s on 16 vCPUs (AMD EPYC)."]}